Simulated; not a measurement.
{"formula": "K5NaCe2(SO4)6", "space_group": "C2/m", "property": "a calculation that gave no result", "of": {"calculation": "a slab", "settings": {"faces": 3, "most_electrons": 3000, "hybrid_electrons": 1650, "states": true, "thickness": 12, "hybrid": true}, "face": "(0 0 1)", "cut": "2 of 2"}, "method": {"name": "a slab, for the crystal as relaxed in r²SCAN+U (U = 1 eV on Ce)", "program": "dft"}, "notes": ["The remaining notes are on the crystal's structure and ground state.", "In our tests on UO₂, CeO₂ and CeF₃, the gap in r²SCAN+U was about 1 to 3 eV too narrow (against the measured gaps in Chen and Kaltsoyannis, J. Phys. Chem. C 126, 11426, 2022; Lukens et al., Chemical Science, 2023; and Itoh et al., Journal of Luminescence, 2009).", "r²SCAN+U can choose the wrong magnetic order, or give one to a crystal that really has none."], "caution": "The crystal's structure or ground state is in some doubt; see the notes after the results.", "structure": {"cell": {"a": 9.212, "b": 16.353, "c": 7.726, "beta": 110.73}, "sites": [["K", "2a", 0, 0, 0], ["K", "8j", 0.2235, 0.3441, 0.6189], ["Na", "2c", 0, 0, 0.5], ["Ce", "4g", 0, 0.3571, 0], ["S", "4i", 0.4032, 0, 0.6928], ["S", "8j", 0.1256, 0.1649, 0.8167], ["O", "4i", 0.2687, 0, 0.5214], ["O", "4i", 0.3569, 0, 0.8599], ["O", "8j", -0.0011, 0.4253, 0.7061], ["O", "8j", 0.0174, 0.1, 0.7208], ["O", "8j", 0.0357, 0.2412, 0.8095], ["O", "8j", 0.2143, 0.1407, 0.011], ["O", "8j", 0.2435, 0.1805, 0.7291]], "relaxed_in": "r²SCAN+U (U = 1 eV on Ce)", "starting_structure": "a measured one from the Crystallography Open Database"}, "ground_state": {"method": "r²SCAN+U", "program": "dft", "energy_above_hull_meV_per_atom": 0, "magnetic_order": "ferromagnetic", "kind_of_order_is_decided_in_this_method": false}, "notes_on_the_results": {"notes": ["The slab of (0 0 1) gave no values. A run needed more time or memory than it was given.", "The remaining notes are on the crystal's structure and ground state.", "The magnetic order is undecided, since the lowest states are too close to rank with confidence.", "An order of the f orbitals shifts atoms by up to 0.01 Å, which is averaged out in the structure that is given."]}, "run_times": {"this_calculation": ["The learned potential PET-OMat, first guess at the structure, which DFT may not use (38 atoms): 20 s on 4 vCPUs (AMD EPYC).", "The learned potential PET-OMat, screening and relaxations of candidate slabs, 4 runs: from 2.4 min (at most 96 atoms, 1 face) to 14 min (at most 200 atoms, 8 faces) on 16 vCPUs (AMD EPYC), summing to 25 min.", "r²SCAN+U single point, with its SCF unconverged (228 atoms, 4 k-points, spin-polarised, cell with vacuum): 1.7 h on 32 vCPUs (Intel Xeon).", "r²SCAN+U single point, with its SCF unconverged, 2 runs (114 atoms, 9 k-points, spin-polarised, cell with vacuum): 54 to 80 min each on 16 vCPUs (Intel Xeon).", "r²SCAN+U single point, out of memory, 2 runs (228 atoms, 4 k-points, spin-polarised, cell with vacuum): 31 to 60 s each on 32 vCPUs.", "r²SCAN+U relaxation in a fixed cell, 2 runs (spin-polarised): 13 min (38 atoms, 3×3×3 k-mesh, 8 steps) and 68 min (76 atoms, 6 k-points, cell with vacuum, 14 steps) on 16 vCPUs (Intel Xeon).", "r²SCAN+U single point, 3 runs (spin-polarised): from 50 s (38 atoms, 36 k-points) to 4.7 min (76 atoms, 9 k-points, cell with vacuum) on 16 vCPUs, summing to 7.2 min.", "r²SCAN+U single point (114 atoms, 9 k-points, spin-polarised, cell with vacuum): 2.9 h on 32 vCPUs (Intel Xeon).", "r²SCAN+U single point, unfinished, 2 runs (114 atoms, spin-polarised, cell with vacuum): 17 s (36 k-points) and 5.0 h (9 k-points) on 32 vCPUs (Intel Xeon).", "r²SCAN+U single point with band energies (38 atoms, 20 k-points, bands at 1 k-point, spin-polarised): 46 s on 16 vCPUs (AMD EPYC).", "HSE06 single point with band energies (38 atoms, 20 k-points, bands at 4 k-points, spin-polarised): 22 min on 32 vCPUs (Intel Xeon).", "Together these used 386 vCPU-hours."]}}